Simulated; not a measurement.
{"molecule": "InMe2(OPh)", "what": "The cross section and rate for the ionisation of dimethyl(phenoxo)indium by electrons, with its polarisability, in the gas", "formula": "C8H11InO", "ligands": {"Me": "methyl", "OPh": "phenoxo"}, "about": "Each species is calculated as one molecule in vacuum, in its lowest form found. Molecules are chosen to fill series, and some have never been made.", "series": ["The ions of MMe2(OPh), in the gas", "The ions of InMe2X, in the gas"], "method": {"structure": "The lowest form found of the neutral, a singlet, from starts that the learned potential OrbMol-v2 proposed. It was relaxed in ωB97X-D3(BJ), in PySCF.", "cross_section": "The binary-encounter-Bethe (BEB) model of Kim and Rudd (Phys. Rev. A 50, 3954), a formula with no fitted constant, on the binding and kinetic energies of Hartree–Fock orbitals from PySCF 2.15.1. Those are in def2-TZVP. The level with the largest share (97%) of the orbital that ωB97X-D3(BJ)'s ion lacks is moved to ωB97M-V's vertical ionisation energy, as is any that lies above that, and the others keep Hartree–Fock's energies, which are often too deep. The rates depend strongly on those levels, so they're rougher than the peak. It's the total over all the ions that a collision gives, but leaves out excitation followed by autoionisation. Orbitals of like energies are listed together. Atoms beyond Ne have that basis uncontracted, and SBKJC core potentials, after Huo and Kim (Chem. Phys. Lett. 319, 576). Ionisation from those cores is left out.", "on_G₀W₀'s_levels": "The same sum, on ωB97X-D3(BJ)'s orbitals in that basis, with their binding energies from PySCF's G₀W₀ (density-fitted, by analytic continuation), and with no level moved. Each estimates a band of the photoelectron spectrum, without spin–orbit coupling, though beyond about 20 eV a real band often breaks up into satellites. Levels that DFT puts deeper than 40 eV only keep DFT's energies, and are marked so. A level's make-up is Löwdin's, in the free atoms' orbitals.", "dipole_and_polarisability": "ωB97M-V without its VV10 term, in PySCF, with all electrons in x2c-TZVPPall and diffuse functions. The polarisability is the electronic part alone, from the dipole in small static fields."}, "checks_against_measurements": ["On 13 measured peak cross sections of main-group molecules (etchants, CO2 and halides of Si, Ga, Ge and Sn), BEB on Hartree–Fock's levels is off by a mean of 1.54 Å² (20.6%), and it misses the limits that were set beforehand (20% in values, 50% in their differences, and 85% of those with the right sign). Its mean signed error is -9.8%, and its largest is 3.71 Å². Its differences between related molecules are 38% off, and 10 of the 11 that are clearly not zero have the right sign. On those 13, BEB on G₀W₀'s levels is off by 22.7%, and misses the limits too. On 7 more (alcohols, oxides of nitrogen and C2H2), which are too few to judge, the two are off by 12.5% and 20.6%, or 16.1% and 19.5% with a rough value for SiMe4.", "The rates, and the cross sections away from the peak, aren't checked.", "On 240 measured photoelectron bands up to 20 eV, of 50 small closed-shell molecules with no metal (matched in order), G₀W₀ is off by a mean of 0.24 eV (1.6%) and at most 1.0 eV, which passes the limit of 3% that was set beforehand. On 58 measured first bands of closed shells, many with heavy atoms, G₀W₀ is off by a mean of 0.15 eV (1.3%) and at most 0.5 eV, which passes the limit of 3% that was set beforehand. Radicals' aren't checked.", "On 16 measured polarisabilities (of hydrides, halides, three metallocenes and OsO4), ωB97M-V is off by a mean of 0.31 Å³ (3.6%), which passes the limit of 6% that was set beforehand, as do its trends. It had no case like this one, so this counts as unchecked."], "vertical_ionisation_energy_eV": {"ωB97M-V": 7.65, "PBE0-D3(BJ)": 7.56, "r²SCAN-D4": 7.51, "B2GP-PLYP-D3(BJ)": 7.73}, "Hartree–Fock_orbitals_[binding_eV,kinetic_eV,electrons]": [[7.8, 35.1, 2, "moved to the ionisation energy"], [8.9, 27.9, 2], [10.5, 32.0, 2], [11.5, 51.9, 2], [12.2, 38.1, 2], [12.9, 32.5, 2], [13.5, 41.8, 2], [13.7, 37.3, 2], [14.8, 33.8, 2], [15.0, 26.3, 6], [15.4, 32.9, 4], [15.9, 37.4, 2], [17.2, 41.1, 4], [18.5, 31.7, 2], [21.5, 43.4, 2], [22.2, 38.7, 2], [24.8, 44.7, 2], [24.9, 38.7, 2], [26.4, 51.3, 2], [27.1, 42.3, 2], [28.1, 116.2, 10], [30.5, 41.6, 2], [36.0, 68.8, 2], [97.3, 89.6, 6], [144.6, 59.7, 2], [305.5, 435.9, 16], [558.3, 794.4, 2]], "BEB_cross_section_Å²": {"8 eV": 0.0808, "10 eV": 0.786, "12 eV": 1.82, "15 eV": 3.91, "20 eV": 8.81, "30 eV": 16.0, "50 eV": 22.3, "70 eV": 23.8, "100 eV": 23.4, "200 eV": 18.9, "500 eV": 11.3, "1000 eV": 6.91}, "its_peak": {"eV": 76, "Å²": 23.9}, "BEB_rate_coefficient_for_Maxwellian_electrons_m³_per_s": {"kT = 2 eV": {"value": 1e-15, "with_the_methods'_highest_and_lowest_ionisation_energies": [9.8e-16, 1.1e-15]}, "kT = 3 eV": {"value": 6.3e-15, "with_the_methods'_highest_and_lowest_ionisation_energies": [6.2e-15, 6.5e-15]}, "kT = 5 eV": {"value": 3.5e-14, "with_the_methods'_highest_and_lowest_ionisation_energies": [3.4e-14, 3.5e-14]}, "kT = 10 eV": {"value": 1.7e-13, "with_the_methods'_highest_and_lowest_ionisation_energies": [1.7e-13, 1.7e-13]}}, "on_G₀W₀'s_levels": {"G₀W₀_levels_[binding_eV,kinetic_eV,electrons,make-up]": [[7.8, 40.4, 2, "75% C 2p, 22% O 2p"], [8.8, 29.9, 2, "98% C 2p"], [9.9, 47.4, 2, "48% C 2p, 37% O 2p"], [10.1, 44.3, 2, "52% C 2p, 30% O 2p"], [11.1, 39.9, 2, "58% C 2p, 31% O 2p"], [12.0, 40.7, 4, "62% C 2p, 22% H 1s"], [12.5, 32.4, 2, "68% C 2p"], [13.4, 35.1, 2, "56% C 2p, 20% O 2p"], [14.1, 28.8, 10, "61% C 2p, 32% H 1s"], [14.4, 35.6, 2, "57% C 2p, 21% H 1s"], [15.0, 40.7, 2, "77% C 2p"], [15.6, 41.6, 2, "35% C 2p, 23% O 2p"], [16.7, 32.9, 2, "52% C 2p, 22% H 1s"], [18.7, 44.0, 2, "48% C 2p, 26% C 2s"], [19.3, 39.3, 2, "51% C 2p, 29% C 2s"], [21.9, 50.0, 2, "41% C 2s, 33% H 1s"], [22.0, 42.8, 2, "46% C 2s, 36% H 1s"], [22.5, 53.3, 2, "47% C 2s, 28% C 2p"], [23.1, 43.4, 2, "59% C 2s, 27% C 2p"], [24.5, 112.8, 10, "91% In 4d"], [25.7, 42.5, 2, "64% C 2s, 21% C 2p"], [30.1, 68.9, 2, "59% O 2s"], [85.2, 89.8, 6, "100% In 4p", "DFT's"], [128.3, 60.5, 2, "99% In 4s", "DFT's"], [279.5, 435.4, 16, "99% C 1s", "DFT's"], [522.1, 793.8, 2, "100% O 1s", "DFT's"]], "BEB_cross_section_Å²": {"8 eV": 0.048, "10 eV": 0.705, "12 eV": 1.98, "15 eV": 4.83, "20 eV": 10.6, "30 eV": 18.9, "50 eV": 25.7, "70 eV": 27.2, "100 eV": 26.5, "200 eV": 21.2, "500 eV": 12.6, "1000 eV": 7.7}, "its_peak": {"eV": 74, "Å²": 27.2}, "BEB_rate_coefficient_for_Maxwellian_electrons_m³_per_s": {"kT = 2 eV": 1.1e-15, "kT = 3 eV": 7.2e-15, "kT = 5 eV": 4.1e-14, "kT = 10 eV": 2e-13}, "agreement": "Its first level, at 7.76 eV, is 1% above ωB97M-V's vertical ionisation energy. Its peak is 14% above that on Hartree–Fock's levels, and its rate at kT = 3 eV is 15% above theirs."}, "in_ωB97M-V": {"dipole_moment_D": 3.55, "mean_polarisability_Å³": 20.3}, "atoms_in_ωB97X-D3(BJ)_Å": "In 0.000 0.000 0.000; C -0.425 1.587 -1.343; H -1.333 2.107 -1.004; H -0.615 1.186 -2.351; H 0.411 2.299 -1.407; C 1.573 -1.241 0.693; H 1.541 -1.270 1.792; H 1.413 -2.266 0.325; H 2.564 -0.897 0.366; C -3.413 -0.091 -0.530; C -4.685 0.421 -0.793; C -5.450 0.983 0.230; C -4.924 1.023 1.525; C -3.654 0.516 1.796; C -2.875 -0.048 0.769; O -1.653 -0.543 1.048; H -2.825 -0.547 -1.333; H -5.082 0.376 -1.812; H -6.446 1.382 0.023; H -5.513 1.457 2.339; H -3.238 0.545 2.807", "run_times": ["ωB97X-D3(BJ) relaxations of a neutral species, with its vibrations, and its single points in four functionals and with spin–orbit coupling, and its ions at that structure, its Hartree–Fock orbitals and its dipole in small fields, in PySCF (21 atoms): 791 s on 16 vCPUs (AMD EPYC).", "ωB97X-D3(BJ) single points of a neutral and its cation, with the neutral's Hartree–Fock orbitals and G0W0 levels, in PySCF (21 atoms): 212 s on 16 vCPUs (Intel Xeon)."]}